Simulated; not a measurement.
{"formula": "Ba6Pt2PI3", "space_group": "C2/m", "property": "orbital make-up of the electronic states", "method": {"name": "r²SCAN+rVV10, with Löwdin's projections of the states", "program": "our DFT code", "known_error": "In our tests on 61 crystals, our DFT code and VASP agreed within 0.05 eV on a centre and 1 point on a share nine times in ten, but another choice of orbitals often changes a share by 10 to 60% of itself, and typically moves a centre by 0.1 eV, or by 0.3 for an early metal's d and 0.7 for a metal's p."}, "notes": ["Our DFT code projects the states on free atoms' orbitals, made orthogonal by Löwdin's method, and our own script averages over energy, so counts and shares are approximate.", "A shell's centre is the mean energy of the middle 80% of its filled states, over all its element's atoms, and its marks are the means around their 10% and 90% points. Its count includes its share of the bonds, so a formally empty shell has one too.", "Energies are from the Fermi level, and states are counted down to −12 eV, or −17 for Ba 5p, P 3p and I 5p. A shell may have gaps between its marks, so its centre is a mean and needn't be a level. Weight in a distant band can pull a mark far out, and the centre too.", "Densities of states are of both spins, and are converged to about 5%, except beside narrow peaks and in dips. Those at the Fermi level are averaged over about 0.1 eV, so beside a steep edge they take in its tail.", "The rest of the states lies in shells that aren't named, such as most elements' outer s, or in no orbital, as between the atoms. Most metals' empty p shells aren't projected on, so their neighbours' counts and shares take in part of that weight.", "The empty d shell of Ba is projected on for the shares, and not for the counts.", "The d shell of Ba is wide enough to take in part of the neighbours' states, so its weight at the Fermi level can be too high.", "These states are calculated without spin–orbit coupling, which would split Ba 5p, I 5p and Pt 5d."], "caution": "The crystal's structure or ground state is in some doubt; see the notes after the results.", "structure": {"cell": {"a": 7.996, "b": 13.859, "c": 8.796, "beta": 107.76}, "sites": [["Ba", "4i", 0.268, 0, 0.7989], ["Ba", "8j", 0.2344, 0.1676, 0.2016], ["Pt", "4g", 0, 0.333, 0], ["P", "2a", 0, 0, 0], ["I", "2d", 0, 0.5, 0.5], ["I", "4h", 0, 0.1647, 0.5]], "relaxed_in": "r²SCAN+rVV10", "starting_structure": "a calculated one from the Alexandria database"}, "values": {"filled_shells": {"Ba 5p": {"electrons_per_atom": 6.0, "centre_eV": -14.41, "lower_mark_eV": -14.8, "upper_mark_eV": -14.1}, "Pt 5d": {"electrons_per_atom": 9.5, "centre_eV": -3.17, "lower_mark_eV": -3.4, "upper_mark_eV": -3.0}, "P 3p": {"electrons_per_atom": 5.0, "centre_eV": -2.05, "lower_mark_eV": -2.6, "upper_mark_eV": -2.0}, "I 5p": {"electrons_per_atom": 5.7, "centre_eV": -4.97, "lower_mark_eV": -5.4, "upper_mark_eV": -4.4}}, "states_at_the_fermi_level_per_eV_per_atom": 0.66, "mean_states_per_eV_per_atom_in_ranges_from_the_fermi_level": {"−1.5 to 0 eV": 0.11, "−0.3 to 0 eV": 0.49, "0 to 0.3 eV": 0.91, "0 to 1.5 eV": 0.74}, "shares_at_the_fermi_level_percent": {"Ba 5d": 68, "P 3p": 4, "I 5p": 2, "Pt 5d": 1, "the rest": 26}, "states_at_the_fermi_level_per_eV_per_atom_of_its_element": {"Ba 5d": 0.9, "Pt 5d": 0.033, "P 3p": 0.3, "I 5p": 0.057}}, "ground_state": {"method": "r²SCAN+rVV10", "program": "our DFT code", "energy_above_hull_meV_per_atom": 33, "magnetic_order": "ferromagnetic", "kind_of_order_is_decided_in_this_method": false}, "notes_on_the_results": {"notes": ["Within 1.5 eV of the Fermi level the density of states, per eV and atom and averaged over about 0.1 eV, is highest (1.07) at +0.70 eV. Unaveraged, it is under 0.002, as in a gap or a very light band, from about −1.93 to −0.48 eV.", "The remaining notes are on the crystal's structure and ground state.", "DFT often gives a metal weak moments that the real one lacks, so this one's may not be real.", "The moments vanish in a run with spin–orbit coupling, so the magnetic order that is given may exist only without it."]}, "run_times": {"this_property": ["Our DFT code, r²SCAN+rVV10 single point with density of states, 4 runs (12 atoms, 800-point k-mesh for the density of states, spin-polarised): from 4.5 min (180 k-points) to 7.6 min (448 k-points) on 16 vCPUs (Intel Xeon), summing to 24 min.", "Of these, the runs added for the analysis of the shells (methods run: r²SCAN+rVV10) used 3.3 vCPU-hours.", "Of these, the runs added for the analysis of the Fermi level (methods run: r²SCAN+rVV10) used 3.2 vCPU-hours.", "A calculation may also rest on runs that weren't added for it."]}}